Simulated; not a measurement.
{"material": "HfRu on GaAs(001)", "family": "metallic compounds on III–V and II–VI semiconductors", "design": {"semiconductor": "GaAs", "face": "(001)", "contact": "HfRu"}, "name": "HfRu on GaAs(001)", "semiconductor": "GaAs", "semiconductor_face": "(001)", "contact": "HfRu", "contact_structure": "relaxed from COD 1538250", "contact_space_group": "Pm-3m", "spin": "none, so any magnetic order is left out", "terminating_element": null, "segregated_element": null, "method": "Periodic cells of alternating semiconductor and contact, each with two interfaces and its own orientation of the contact, which takes the strain. The learned potential PET-MAD chose each cell's endings and arrangement. Our DFT code then relaxed all but the semiconductor's middle in r²SCAN (PAW, 480 eV). A barrier joins r²SCAN's Fermi level to the bulk's HSE06 band edges through the electrostatic potential in that middle, with spin–orbit coupling in the valence edge. It and the interface energy are means of the cell's two interfaces. The interface energy is against the bulk semiconductor and the strained contact, whose strain energy is the learned potential's, at the chemical potentials given, which are in the middle of any range that is left free, and against the pure element for any added atoms. That with no reservoir has each cell at the potentials that favour it least, of those that the two crystals allow. A relaxation has settled once its forces are under 0.12 eV/Å and the next step promises under 0.03 eV, or once they are under 0.35 eV/Å and two steps have gained under 0.03 eV.", "check_against_measurements": {"summary": "This method failed its comparison with measurements on such contacts. Against 47 published barriers of cleanly laid contacts on III–V crystals, nearly all pure metals and two on an antimony-covered face, it was 0.30 eV off (root mean square), and 0.19 eV too low on average. The difference between two contacts on one crystal was 0.22 eV off, which is worse than the 0.17 eV of predicting none, though the difference between two semiconductors under one metal did beat that. These compounds, the ordered alloys and interface energies are unchecked. So these values are this method's, and aren't known to be a real contact's.", "properties": {}}, "notes": ["arsenic's chemical potential is against its layers as r²SCAN relaxed them, which lie much further apart than in grey arsenic", "every interface is clean and at 0 K; the search lets the outer 3 to 4 Å of each crystal mix, which for a reactive metal can take up most or all of the contact, as that may be only 11 Å thick", "the search is short and can miss the lowest arrangement, and the barriers have no image lowering or band bending", "the k-mesh is shifted to leave out the zone's centre, so states at a band's very edge aren't sampled; a negative barrier means that the Fermi level lies in the band, and its size is rough", "VASP supplied the band edges' small steps from the k-mesh to the true extrema, and the spin–orbit shift"], "caution": "Some of these results are doubtful; see the notes after them.", "electron_barrier_eV": 0.58, "hole_barrier_eV": 0.65, "hse06_band_gap_eV": 1.23, "interface_energy_J_per_m2": 1.11, "interface_energy_with_no_reservoir_J_per_m2": 1.69, "values_are": "means over the cells", "cells_without_a_result": 0, "barrier_standard_error_eV": 0.1, "barrier_standard_error_is": "from the 0.14 eV by which such a contact's cells usually scatter", "chemical_potentials_against_the_elements_eV": {"Ga": -0.45, "As": -0.45, "Hf": -0.86, "Ru": -0.86}, "cells": [{"contact_face": "(100)", "contact_strains_percent": [-1.9, -1.9], "area_angstrom2": 80.4, "formula": "As46Ga41Hf39Ru32", "electron_barrier_eV": 0.55, "hole_barrier_eV": 0.67, "interface_energy_J_per_m2": 0.99, "k_mesh": [4, 4, 1], "largest_force_eV_per_angstrom": 0.091, "relaxation_settled": true, "thickest_mixed_layer_angstrom": 0.5, "contact_atoms": 71, "contact_atoms_over_3.6_angstrom_from_the_semiconductors": 45, "structure_from_the_learned_potential": {"lattice_angstrom": [[4.01, 8.019, 0.0], [-8.019, 4.01, 0.0], [0.331, 4.728, 39.944]], "species": ["Hf", "Hf", "Hf", "Hf", "Hf", "Hf", "Hf", "Hf", "Ru", "Ru", "Ru", "Ru", "Ru", "Ru", "Ru", "Ru", "Hf", "Hf", "Hf", "Hf", "Hf", "Hf", "Hf", "Hf", "As", "As", "As", "As", "As", "As", "Ga", "Ga", "Ga", "Ga", "Ga", "As", "As", "As", "As", "As", "Ga", "Ga", "Ga", "Ga", "Ga", "As", "As", "As", "As", "As", "Ga", "Ga", "Ga", "Ga", "Ga", "As", "As", "As", "As", "As", "Ga", "Ga", "Ga", "Ga", "Ga", "As", "As", "As", "As", "As", "Ga", "Ga", "Ga", "Ga", "Ga", "As", "As", "As", "As", "As", "Ga", "Ga", "Ga", "Ga", "Ga", "As", "As", "As", "As", "As", "Ga", "Ga", "Ga", "Ga", "Ga", "As", "As", "As", "As", "As", "Ga", "Ga", "Ga", "Ga", "Ga", "As", "As", "As", "As", "As", "Hf", "Hf", "Hf", "Hf", "Hf", "Hf", "Hf", "Ga", "Ru", "Ru", "Ru", "Ru", "Ru", "Ru", "Ru", "Ru", "Hf", "Hf", "Hf", "Hf", "Hf", "Hf", "Hf", "Hf", "Ru", "Ru", "Ru", "Ru", "Ru", "Ru", "Ru", "Ru", "Hf", "Hf", "Hf", "Hf", "Hf", "Hf", "Hf", "Hf", "Ru", "Ru", "Ru", "Ru", "Ru", "Ru", "Ru", "Ru"], "cartesian_positions_angstrom": [[0.537, 1.919, -16.865], [-2.478, 10.93, -16.799], [2.533, 5.934, -16.797], [1.536, 8.942, -16.789], [-3.485, 3.936, -16.787], [-0.478, 4.928, -16.781], [-4.463, 6.946, -16.771], [-1.46, 7.928, -16.761], [-1.516, 2.913, -15.176], [-0.478, 9.93, -15.165], [-3.457, 8.944, -15.162], [-5.459, 4.918, -15.162], [0.526, 6.953, -15.143], [1.534, 3.954, -15.135], [3.532, 7.905, -15.117], [-2.471, 5.94, -15.089], [0.5, 1.894, -13.71], [-3.555, 3.835, -13.478], [-2.564, 10.818, -13.443], [-4.454, 7.158, -13.436], [2.387, 6.035, -13.42], [-0.463, 4.775, -13.418], [-1.203, 7.97, -13.372], [1.633, 8.984, -13.312], [-5.604, 5.024, -12.195], [-2.509, 5.922, -12.18], [-0.136, 10.025, -11.487], [0.501, 6.473, -11.462], [-3.904, 9.432, -11.424], [-0.502, 2.551, -11.398], [-6.483, 5.978, -10.035], [-1.564, 6.036, -9.921], [-2.021, 9.942, -9.906], [2.266, 6.038, -9.885], [-2.254, 2.041, -9.851], [-6.099, 4.008, -8.582], [-6.018, 7.964, -8.602], [2.062, 8.038, -8.482], [-2.029, 4.065, -8.499], [-1.942, 7.977, -8.488], [-4.021, 7.971, -7.133], [-4.061, 4.073, -7.126], [0.014, 3.99, -7.106], [0.044, 8.01, -7.059], [-8.002, 4.009, -7.04], [-4.006, 2.035, -5.704], [-4.026, 6.021, -5.666], [-4.014, 9.988, -5.694], [0.011, 2.009, -5.66], [0.009, 5.994, -5.675], [2.005, 6.015, -4.253], [-2.005, 2.005, -4.253], [-2.005, 6.015, -4.253], [-2.005, 10.024, -4.253], [-6.015, 6.015, -4.253], [2.005, 8.019, -2.835], [-2.005, 4.01, -2.835], [-2.005, 8.019, -2.835], [-6.015, 4.01, -2.835], [2.005, 4.01, -2.835], [-4.01, 8.019, -1.418], [4.01, 8.019, -1.418], [0.0, 4.01, -1.418], [0.0, 8.019, -1.418], [-4.01, 4.01, -1.418], [-4.01, 10.024, 0.0], [0.0, 2.005, 0.0], [0.0, 6.015, 0.0], [-4.01, 2.005, 0.0], [-4.01, 6.015, 0.0], [-2.005, 6.015, 1.418], [-2.005, 10.024, 1.418], [-6.015, 6.015, 1.418], [2.005, 6.015, 1.418], [-2.005, 2.005, 1.418], [-2.005, 8.019, 2.835], [-6.015, 4.01, 2.835], [2.005, 4.01, 2.835], [2.005, 8.019, 2.835], [-2.005, 4.01, 2.835], [0.0, 4.01, 4.253], [0.0, 8.019, 4.253], [-4.01, 4.01, 4.253], [-4.01, 8.019, 4.253], [0.0, 0.0, 4.253], [-0.017, 6.028, 5.67], [-4.018, 1.995, 5.646], [-3.968, 6.02, 5.693], [-3.996, 10.016, 5.708], [-0.035, 2.003, 5.665], [-6.023, 5.993, 7.014], [1.972, 6.087, 7.079], [-2.055, 1.985, 7.086], [-1.954, 9.956, 7.116], [-1.965, 6.096, 7.17], [1.958, 4.0, 8.409], [-5.984, 3.992, 8.443], [-2.021, 4.014, 8.51], [1.878, 8.049, 8.55], [-1.873, 8.056, 8.698], [-4.034, 11.872, 9.733], [-4.068, 8.122, 9.782], [0.008, 3.644, 9.821], [-4.038, 4.272, 9.898], [0.14, 7.915, 10.44], [-4.609, 10.037, 11.293], [0.369, 1.666, 11.307], [-3.645, 2.331, 11.357], [-3.99, 6.303, 11.441], [-0.229, 4.756, 12.007], [-4.939, 4.284, 13.123], [1.006, 6.763, 13.131], [-1.526, 2.609, 13.138], [-6.154, 7.335, 13.168], [-4.036, 11.837, 13.257], [-3.224, 8.765, 13.303], [-2.204, 5.777, 13.402], [-0.219, 9.558, 13.632], [-0.127, 4.621, 14.846], [-5.142, 9.651, 14.9], [1.891, 8.657, 14.91], [-1.138, 7.642, 14.918], [-2.159, 10.661, 14.925], [-7.116, 5.635, 14.946], [-3.159, 3.688, 14.984], [-4.155, 6.674, 14.983], [-6.163, 7.644, 16.533], [0.874, 6.632, 16.527], [-1.135, 2.64, 16.544], [-5.146, 4.642, 16.578], [-4.148, 11.666, 16.593], [-3.157, 8.662, 16.596], [-0.136, 9.648, 16.608], [-2.128, 5.654, 16.621], [-1.134, 7.653, 18.227], [-0.133, 4.642, 18.214], [-5.153, 9.657, 18.222], [-4.15, 6.65, 18.238], [-3.144, 3.635, 18.242], [1.866, 8.651, 18.221], [-7.156, 5.646, 18.23], [-2.141, 10.658, 18.239], [-2.143, 5.646, 19.873], [-1.14, 2.637, 19.854], [-6.153, 7.647, 19.852], [-5.148, 4.644, 19.874], [-0.136, 9.656, 19.874], [0.868, 6.648, 19.836], [-4.146, 11.664, 19.872], [-3.147, 8.654, 19.871], [-1.14, 7.652, 21.486], [-0.138, 4.642, 21.488], [-5.151, 9.658, 21.497], [-4.148, 6.648, 21.5], [-3.143, 3.639, 21.501], [1.869, 8.655, 21.496], [-7.156, 5.647, 21.498], [-2.142, 10.659, 21.508]]}, "structure_relaxed_in_r2scan": {"lattice_angstrom": [[4.01, 8.019, 0.0], [-8.019, 4.01, 0.0], [0.184, 4.714, 40.028]], "species": ["Hf", "Hf", "Hf", "Hf", "Hf", "Hf", "Hf", "Hf", "Ru", "Ru", "Ru", "Ru", "Ru", "Ru", "Ru", "Ru", "Hf", "Hf", "Hf", "Hf", "Hf", "Hf", "Hf", "Hf", "As", "As", "As", "As", "As", "As", "Ga", "Ga", "Ga", "Ga", "Ga", "As", "As", "As", "As", "As", "Ga", "Ga", "Ga", "Ga", "Ga", "As", "As", "As", "As", "As", "Ga", "Ga", "Ga", "Ga", "Ga", "As", "As", "As", "As", "As", "Ga", "Ga", "Ga", "Ga", "Ga", "As", "As", "As", "As", "As", "Ga", "Ga", "Ga", "Ga", "Ga", "As", "As", "As", "As", "As", "Ga", "Ga", "Ga", "Ga", "Ga", "As", "As", "As", "As", "As", "Ga", "Ga", "Ga", "Ga", "Ga", "As", "As", "As", "As", "As", "Ga", "Ga", "Ga", "Ga", "Ga", "As", "As", "As", "As", "As", "Hf", "Hf", "Hf", "Hf", "Hf", "Hf", "Hf", "Ga", "Ru", "Ru", "Ru", "Ru", "Ru", "Ru", "Ru", "Ru", "Hf", "Hf", "Hf", "Hf", "Hf", "Hf", "Hf", "Hf", "Ru", "Ru", "Ru", "Ru", "Ru", "Ru", "Ru", "Ru", "Hf", "Hf", "Hf", "Hf", "Hf", "Hf", "Hf", "Hf", "Ru", "Ru", "Ru", "Ru", "Ru", "Ru", "Ru", "Ru"], "cartesian_positions_angstrom": [[0.662, 1.937, -16.936], [-2.34, 10.949, -16.882], [2.661, 5.952, -16.922], [1.653, 8.965, -16.874], [-3.356, 3.946, -16.892], [-0.349, 4.946, -16.881], [-4.346, 6.956, -16.885], [-1.34, 7.952, -16.88], [-1.375, 2.944, -15.284], [-0.344, 9.959, -15.263], [-3.314, 8.953, -15.279], [-5.341, 4.926, -15.309], [0.65, 6.974, -15.296], [1.671, 3.952, -15.271], [3.668, 7.946, -15.275], [-2.349, 5.953, -15.282], [0.631, 1.916, -13.76], [-3.39, 3.967, -13.598], [-2.321, 10.922, -13.496], [-4.294, 7.036, -13.552], [2.698, 5.978, -13.709], [-0.342, 4.883, -13.525], [-1.254, 7.932, -13.529], [1.647, 8.962, -13.495], [-5.556, 5.148, -12.077], [-2.35, 5.927, -11.976], [-0.156, 10.033, -11.641], [0.9, 6.732, -11.952], [-3.948, 9.445, -11.485], [-0.4, 2.564, -11.433], [-6.444, 5.97, -9.952], [-2.12, 5.982, -9.642], [-2.049, 9.95, -10.008], [2.134, 6.054, -9.961], [-2.26, 2.056, -9.975], [-6.12, 3.956, -8.536], [-6.064, 8.006, -8.578], [2.016, 8.061, -8.529], [-2.103, 3.941, -8.39], [-1.991, 8.054, -8.436], [-4.079, 8.019, -7.099], [-4.134, 4.012, -7.052], [0.002, 3.984, -7.078], [0.044, 8.007, -7.067], [-8.056, 4.002, -7.064], [-4.02, 1.998, -5.659], [-4.032, 6.024, -5.667], [-4.032, 10.013, -5.665], [0.005, 1.994, -5.655], [-0.001, 5.999, -5.67], [2.005, 6.015, -4.253], [-2.005, 2.005, -4.253], [-2.005, 6.015, -4.253], [-2.005, 10.024, -4.253], [-6.015, 6.015, -4.253], [2.005, 8.019, -2.835], [-2.005, 4.01, -2.835], [-2.005, 8.019, -2.835], [-6.015, 4.01, -2.835], [2.005, 4.01, -2.835], [-4.01, 8.019, -1.418], [4.01, 8.019, -1.418], [0.0, 4.01, -1.418], [0.0, 8.019, -1.418], [-4.01, 4.01, -1.418], [-4.01, 10.024, 0.0], [0.0, 2.005, 0.0], [0.0, 6.015, 0.0], [-4.01, 2.005, 0.0], [-4.01, 6.015, 0.0], [-2.005, 6.015, 1.418], [-2.005, 10.024, 1.418], [-6.015, 6.015, 1.418], [2.005, 6.015, 1.418], [-2.005, 2.005, 1.418], [-2.005, 8.019, 2.835], [-6.015, 4.01, 2.835], [2.005, 4.01, 2.835], [2.005, 8.019, 2.835], [-2.005, 4.01, 2.835], [0.0, 4.01, 4.253], [0.0, 8.019, 4.253], [-4.01, 4.01, 4.253], [-4.01, 8.019, 4.253], [0.0, 0.0, 4.253], [-0.009, 6.025, 5.662], [-4.006, 1.999, 5.641], [-3.958, 6.014, 5.691], [-3.982, 10.017, 5.697], [-0.02, 2.005, 5.661], [-6.011, 5.975, 7.022], [1.988, 6.078, 7.066], [-2.04, 1.998, 7.082], [-1.94, 9.951, 7.112], [-1.951, 6.085, 7.17], [1.976, 3.994, 8.397], [-5.966, 3.976, 8.457], [-2.006, 4.013, 8.52], [1.907, 8.05, 8.518], [-1.836, 8.051, 8.684], [-4.025, 11.845, 9.742], [-4.037, 8.13, 9.746], [0.043, 3.556, 9.827], [-4.02, 4.252, 9.942], [0.186, 7.911, 10.414], [-4.655, 10.005, 11.28], [0.494, 1.608, 11.383], [-3.568, 2.278, 11.329], [-4.001, 6.341, 11.435], [-0.279, 4.788, 11.964], [-5.087, 4.442, 13.169], [0.898, 6.815, 13.12], [-1.473, 2.578, 13.156], [-6.165, 7.443, 13.149], [-4.108, 11.743, 13.274], [-3.199, 8.729, 13.267], [-2.245, 5.741, 13.392], [-0.249, 9.643, 13.609], [-0.147, 4.627, 14.837], [-5.168, 9.647, 14.877], [1.866, 8.66, 14.892], [-1.158, 7.655, 14.897], [-2.189, 10.668, 14.92], [-7.13, 5.648, 14.912], [-3.179, 3.686, 14.954], [-4.176, 6.683, 14.958], [-6.177, 7.655, 16.506], [0.853, 6.637, 16.492], [-1.153, 2.65, 16.518], [-5.174, 4.659, 16.558], [-4.172, 11.673, 16.568], [-3.179, 8.666, 16.56], [-0.156, 9.662, 16.562], [-2.158, 5.656, 16.59], [-1.157, 7.656, 18.196], [-0.153, 4.648, 18.174], [-5.177, 9.662, 18.193], [-4.172, 6.655, 18.211], [-3.164, 3.641, 18.206], [1.842, 8.657, 18.193], [-7.183, 5.654, 18.202], [-2.162, 10.663, 18.204], [-2.168, 5.653, 19.851], [-1.164, 2.644, 19.827], [-6.172, 7.652, 19.834], [-5.172, 4.647, 19.848], [-0.16, 9.657, 19.846], [0.846, 6.652, 19.817], [-4.168, 11.669, 19.844], [-3.17, 8.66, 19.843], [-1.161, 7.655, 21.464], [-0.158, 4.648, 21.46], [-5.174, 9.664, 21.461], [-4.17, 6.653, 21.469], [-3.166, 3.641, 21.463], [1.845, 8.658, 21.464], [-7.176, 5.654, 21.466], [-2.163, 10.662, 21.468]]}}, {"contact_face": "(111)", "contact_strains_percent": [5.3, 1.3], "area_angstrom2": 96.5, "formula": "As55Ga48Hf35Ru34", "electron_barrier_eV": 0.6, "hole_barrier_eV": 0.63, "interface_energy_J_per_m2": 1.24, "rough_electron_barriers_at_the_semiconductors_upper_and_lower_faces_from_the_field_in_its_middle_eV": [0.52, 0.68], "k_mesh": [4, 2, 1], "largest_force_eV_per_angstrom": 0.044, "relaxation_settled": true, "thickest_mixed_layer_angstrom": 0.0, "contact_atoms": 69, "contact_atoms_over_3.6_angstrom_from_the_semiconductors": 39, "structure_from_the_learned_potential": {"lattice_angstrom": [[-8.019, 0.0, 0.0], [-4.01, -12.029, 0.0], [-1.421, 2.823, 36.906]], "species": ["Hf", "Hf", "Hf", "Hf", "Hf", "Ru", "Ru", "Ru", "Ru", "Ru", "Hf", "Hf", "Hf", "Hf", "Hf", "Ru", "As", "Ru", "As", "As", "As", "As", "As", "Ga", "Ga", "Ga", "Ga", "Ga", "Ga", "As", "As", "As", "As", "As", "As", "Ga", "Ga", "Ga", "Ga", "Ga", "Ga", "As", "As", "As", "As", "As", "As", "Ga", "Ga", "Ga", "Ga", "Ga", "Ga", "As", "As", "As", "As", "As", "As", "Ga", "Ga", "Ga", "Ga", "Ga", "Ga", "As", "As", "As", "As", "As", "As", "Ga", "Ga", "Ga", "Ga", "Ga", "Ga", "As", "As", "As", "As", "As", "As", "Ga", "Ga", "Ga", "Ga", "Ga", "Ga", "As", "As", "As", "As", "As", "As", "Ga", "Ga", "Ga", "Ga", "Ga", "Ga", "As", "As", "As", "As", "As", "As", "Ga", "Ga", "Ga", "Ga", "Ga", "Ga", "As", "As", "As", "As", "As", "As", "As", "Ru", "Ru", "Hf", "Hf", "Hf", "Hf", "Hf", "Ru", "Ru", "Ru", "Ru", "Ru", "Hf", "Hf", "Hf", "Hf", "Hf", "Ru", "Ru", "Ru", "Ru", "Ru", "Hf", "Hf", "Hf", "Hf", "Hf", "Ru", "Ru", "Ru", "Ru", "Ru", "Hf", "Hf", "Hf", "Hf", "Hf", "Ru", "Ru", "Ru", "Ru", "Ru", "Hf", "Hf", "Hf", "Hf", "Hf", "Ru", "Ru", "Ru", "Ru", "Ru"], "cartesian_positions_angstrom": [[-2.161, -5.21, -14.86], [-2.074, -0.429, -14.798], [-10.118, -10.047, -14.74], [-6.238, -2.804, -14.798], [-6.172, -7.684, -14.616], [-3.46, -7.479, -13.95], [-3.522, -2.988, -13.964], [-7.572, -5.213, -13.925], [-7.456, -10.236, -13.813], [-7.443, -0.353, -13.783], [-4.955, -5.248, -12.948], [-4.558, -0.771, -12.829], [-8.979, -7.606, -12.85], [-8.91, -2.696, -12.748], [-4.362, -9.68, -12.575], [-6.146, -2.966, -12.246], [-1.637, 0.008, -12.213], [-2.132, -5.231, -12.246], [-9.683, -10.496, -12.113], [-6.731, -8.692, -11.947], [-7.649, -4.972, -11.515], [-3.631, -3.177, -11.487], [-3.775, -7.075, -11.415], [-1.775, -2.024, -10.057], [-6.291, -1.985, -10.029], [-5.893, -6.006, -9.964], [-5.529, -9.971, -9.91], [-10.804, -10.026, -9.899], [-9.928, -5.959, -9.844], [-6.102, -12.026, -8.615], [-9.971, -8.056, -8.573], [-10.183, -12.036, -8.575], [-5.931, -3.973, -8.503], [-5.988, -7.999, -8.498], [-1.92, -3.962, -8.426], [-8.095, -12.02, -7.169], [-0.116, -0.035, -7.094], [-3.968, -7.966, -7.095], [-7.999, -8.069, -7.088], [-7.932, -4.05, -7.055], [-3.959, -3.982, -7.058], [-8.014, -6.058, -5.667], [-8.023, -2.023, -5.665], [-3.998, -5.994, -5.658], [-4.014, -1.966, -5.684], [-8.027, -10.059, -5.684], [-4.015, -10.018, -5.703], [-6.015, -10.024, -4.253], [-6.015, -6.015, -4.253], [-10.024, -10.024, -4.253], [-10.024, -6.015, -4.253], [-2.005, -2.005, -4.253], [-6.015, -2.005, -4.253], [-6.015, -8.019, -2.835], [-6.015, -4.01, -2.835], [-10.024, -8.019, -2.835], [-2.005, -4.01, -2.835], [-2.005, 0.0, -2.835], [-6.015, 0.0, -2.835], [-4.01, -12.029, -1.418], [-4.01, -8.019, -1.418], [-8.019, -12.029, -1.418], [-8.019, -8.019, -1.418], [-8.019, -4.01, -1.418], [-4.01, -4.01, -1.418], [-4.01, -10.024, 0.0], [-4.01, -6.015, 0.0], [-8.019, -10.024, 0.0], [-8.019, -6.015, 0.0], [-8.019, -2.005, 0.0], [-4.01, -2.005, 0.0], [-6.015, -2.005, 1.418], [-10.024, -10.024, 1.418], [-2.005, -2.005, 1.418], [-6.015, -10.024, 1.418], [-6.015, -6.015, 1.418], [-2.005, -6.015, 1.418], [-10.024, -12.029, 2.835], [-10.024, -8.019, 2.835], [-6.015, -12.029, 2.835], [-6.015, -8.019, 2.835], [-6.015, -4.01, 2.835], [-2.005, -4.01, 2.835], [-4.01, -4.01, 4.253], [-8.019, -12.029, 4.253], [-8.019, -4.01, 4.253], [-4.01, -12.029, 4.253], [-4.01, -8.019, 4.253], [-8.019, -8.019, 4.253], [-4.027, -2.025, 5.683], [-7.984, -10.014, 5.592], [-8.054, -2.023, 5.69], [-4.001, -10.017, 5.68], [-4.02, -6.002, 5.718], [-8.013, -6.009, 5.712], [-9.935, -9.983, 6.992], [-6.055, -10.017, 7.054], [-6.042, -2.059, 7.087], [-2.005, -6.012, 7.136], [-2.04, -2.074, 7.132], [-6.018, -5.936, 7.175], [-9.98, -12.003, 8.338], [-2.039, -0.006, 8.476], [-5.977, -8.01, 8.503], [-9.974, -8.058, 8.538], [-2.031, -4.068, 8.623], [-6.164, -3.94, 8.71], [-3.968, -11.342, 9.559], [-3.997, -8.881, 9.641], [-4.058, -0.019, 9.884], [-7.942, -8.102, 9.946], [-4.087, -3.941, 10.025], [-8.205, -3.669, 10.291], [-3.218, -2.088, 11.505], [-7.572, -10.01, 11.508], [-7.256, -0.413, 11.602], [-8.101, -5.932, 11.599], [-10.18, -7.246, 11.931], [-4.388, -8.842, 12.133], [-5.026, -5.245, 12.175], [-8.796, -2.283, 12.286], [-4.793, -0.128, 12.33], [-2.247, -4.609, 12.862], [-5.998, -11.9, 12.906], [-6.02, -2.533, 12.919], [-10.052, -9.785, 12.938], [-6.384, -7.452, 12.97], [-7.494, -4.788, 13.89], [-3.641, -7.066, 13.936], [-3.376, -2.276, 13.993], [-7.403, -0.08, 14.024], [-7.534, -9.75, 14.04], [-8.954, -7.227, 14.717], [-4.788, -9.659, 14.789], [-8.763, -2.404, 14.861], [-4.836, -4.796, 14.854], [-4.762, -0.056, 14.934], [-10.191, -9.624, 15.706], [-6.243, -7.254, 15.672], [-2.173, -4.806, 15.657], [-6.11, -2.455, 15.728], [-2.086, 0.024, 15.755], [-3.462, -2.426, 16.694], [-7.498, 0.008, 16.708], [-7.514, -9.6, 16.687], [-3.538, -7.232, 16.616], [-7.534, -4.865, 16.62], [-4.837, 0.002, 17.602], [-4.844, -9.595, 17.563], [-8.892, -7.221, 17.524], [-4.855, -4.856, 17.563], [-8.839, -2.448, 17.592], [-2.184, -4.86, 18.494], [-6.204, -2.445, 18.483], [-2.172, 0.018, 18.502], [-10.217, -9.594, 18.501], [-6.21, -7.224, 18.507], [-3.538, -2.434, 19.372], [-7.566, 0.015, 19.39], [-7.534, -9.591, 19.418], [-3.526, -7.227, 19.431], [-7.564, -4.861, 19.438], [-8.863, -7.222, 20.401], [-4.914, -4.834, 20.311], [-8.89, -2.448, 20.288], [-4.903, -0.005, 20.266], [-4.866, -9.588, 20.394], [-2.209, -4.836, 21.297], [-6.295, -2.432, 21.186], [-2.261, 0.011, 21.24], [-10.198, -9.676, 21.296], [-6.189, -7.173, 21.332]]}, "structure_relaxed_in_r2scan": {"lattice_angstrom": [[-8.019, 0.0, 0.0], [-4.01, -12.029, 0.0], [-1.487, 2.823, 36.858]], "species": ["Hf", "Hf", "Hf", "Hf", "Hf", "Ru", "Ru", "Ru", "Ru", "Ru", "Hf", "Hf", "Hf", "Hf", "Hf", "Ru", "As", "Ru", "As", "As", "As", "As", "As", "Ga", "Ga", "Ga", "Ga", "Ga", "Ga", "As", "As", "As", "As", "As", "As", "Ga", "Ga", "Ga", "Ga", "Ga", "Ga", "As", "As", "As", "As", "As", "As", "Ga", "Ga", "Ga", "Ga", "Ga", "Ga", "As", "As", "As", "As", "As", "As", "Ga", "Ga", "Ga", "Ga", "Ga", "Ga", "As", "As", "As", "As", "As", "As", "Ga", "Ga", "Ga", "Ga", "Ga", "Ga", "As", "As", "As", "As", "As", "As", "Ga", "Ga", "Ga", "Ga", "Ga", "Ga", "As", "As", "As", "As", "As", "As", "Ga", "Ga", "Ga", "Ga", "Ga", "Ga", "As", "As", "As", "As", "As", "As", "Ga", "Ga", "Ga", "Ga", "Ga", "Ga", "As", "As", "As", "As", "As", "As", "As", "Ru", "Ru", "Hf", "Hf", "Hf", "Hf", "Hf", "Ru", "Ru", "Ru", "Ru", "Ru", "Hf", "Hf", "Hf", "Hf", "Hf", "Ru", "Ru", "Ru", "Ru", "Ru", "Hf", "Hf", "Hf", "Hf", "Hf", "Ru", "Ru", "Ru", "Ru", "Ru", "Hf", "Hf", "Hf", "Hf", "Hf", "Ru", "Ru", "Ru", "Ru", "Ru", "Hf", "Hf", "Hf", "Hf", "Hf", "Ru", "Ru", "Ru", "Ru", "Ru"], "cartesian_positions_angstrom": [[-2.087, -5.201, -14.858], [-2.037, -0.464, -14.797], [-10.08, -10.042, -14.759], [-6.168, -2.822, -14.804], [-6.132, -7.649, -14.602], [-3.412, -7.466, -13.932], [-3.462, -2.982, -13.952], [-7.497, -5.242, -13.926], [-7.404, -10.288, -13.799], [-7.37, -0.37, -13.782], [-4.868, -5.206, -12.934], [-4.516, -0.808, -12.804], [-8.962, -7.633, -12.828], [-8.812, -2.691, -12.667], [-4.332, -9.66, -12.622], [-6.075, -2.979, -12.258], [-1.591, 0.019, -12.214], [-2.084, -5.204, -12.236], [-9.718, -10.577, -12.115], [-6.697, -8.705, -11.949], [-7.618, -5.044, -11.515], [-3.507, -3.133, -11.464], [-3.718, -7.065, -11.411], [-1.591, -2.018, -9.932], [-6.729, -1.975, -10.117], [-5.902, -5.974, -9.904], [-5.489, -9.98, -9.918], [-10.845, -10.021, -9.884], [-9.888, -5.944, -9.828], [-6.102, -12.011, -8.593], [-9.967, -8.055, -8.566], [-10.234, -12.059, -8.61], [-5.991, -3.911, -8.53], [-5.983, -7.998, -8.501], [-1.944, -3.97, -8.387], [-8.137, -12.028, -7.207], [-0.114, -0.013, -7.079], [-3.967, -7.952, -7.089], [-7.999, -8.079, -7.085], [-7.938, -4.065, -7.031], [-4.016, -3.955, -7.07], [-8.015, -6.07, -5.654], [-8.023, -2.017, -5.656], [-4.004, -5.973, -5.661], [-4.021, -1.952, -5.684], [-8.031, -10.074, -5.69], [-4.016, -10.004, -5.689], [-6.015, -10.024, -4.253], [-6.015, -6.015, -4.253], [-10.024, -10.024, -4.253], [-10.024, -6.015, -4.253], [-2.005, -2.005, -4.253], [-6.015, -2.005, -4.253], [-6.015, -8.019, -2.835], [-6.015, -4.01, -2.835], [-10.024, -8.019, -2.835], [-2.005, -4.01, -2.835], [-2.005, 0.0, -2.835], [-6.015, 0.0, -2.835], [-4.01, -12.029, -1.418], [-4.01, -8.019, -1.418], [-8.019, -12.029, -1.418], [-8.019, -8.019, -1.418], [-8.019, -4.01, -1.418], [-4.01, -4.01, -1.418], [-4.01, -10.024, 0.0], [-4.01, -6.015, 0.0], [-8.019, -10.024, 0.0], [-8.019, -6.015, 0.0], [-8.019, -2.005, 0.0], [-4.01, -2.005, 0.0], [-6.015, -2.005, 1.418], [-10.024, -10.024, 1.418], [-2.005, -2.005, 1.418], [-6.015, -10.024, 1.418], [-6.015, -6.015, 1.418], [-2.005, -6.015, 1.418], [-10.024, -12.029, 2.835], [-10.024, -8.019, 2.835], [-6.015, -12.029, 2.835], [-6.015, -8.019, 2.835], [-6.015, -4.01, 2.835], [-2.005, -4.01, 2.835], [-4.01, -4.01, 4.253], [-8.019, -12.029, 4.253], [-8.019, -4.01, 4.253], [-4.01, -12.029, 4.253], [-4.01, -8.019, 4.253], [-8.019, -8.019, 4.253], [-4.019, -2.027, 5.686], [-7.974, -10.015, 5.594], [-8.045, -2.023, 5.69], [-4.005, -10.018, 5.676], [-4.019, -5.998, 5.711], [-8.006, -6.006, 5.7], [-9.935, -9.985, 6.984], [-6.05, -10.02, 7.07], [-6.034, -2.071, 7.098], [-1.996, -6.009, 7.121], [-2.03, -2.069, 7.136], [-6.019, -5.93, 7.172], [-9.982, -12.002, 8.335], [-2.038, -0.015, 8.497], [-5.989, -8.001, 8.497], [-9.976, -8.05, 8.508], [-1.988, -4.069, 8.618], [-6.145, -3.948, 8.725], [-3.962, -11.297, 9.558], [-3.998, -8.833, 9.666], [-4.074, 0.003, 9.884], [-7.965, -8.11, 9.946], [-4.036, -3.965, 10.014], [-8.181, -3.713, 10.344], [-3.213, -2.075, 11.515], [-7.597, -10.016, 11.519], [-7.259, -0.364, 11.62], [-8.068, -5.974, 11.612], [-10.218, -7.218, 11.864], [-4.42, -8.9, 12.172], [-4.992, -5.308, 12.194], [-8.775, -2.256, 12.301], [-4.821, -0.159, 12.34], [-2.262, -4.588, 12.847], [-6.013, -11.89, 12.912], [-6.02, -2.53, 12.915], [-10.066, -9.786, 12.934], [-6.372, -7.477, 13.009], [-7.493, -4.764, 13.915], [-3.618, -7.08, 13.933], [-3.373, -2.276, 13.998], [-7.409, -0.078, 14.038], [-7.568, -9.734, 14.042], [-8.951, -7.204, 14.745], [-4.79, -9.68, 14.811], [-8.767, -2.406, 14.87], [-4.831, -4.785, 14.86], [-4.771, -0.052, 14.947], [-10.194, -9.63, 15.723], [-6.234, -7.242, 15.712], [-2.182, -4.796, 15.671], [-6.112, -2.446, 15.738], [-2.099, 0.012, 15.754], [-3.46, -2.428, 16.682], [-7.505, 0.005, 16.702], [-7.513, -9.594, 16.678], [-3.542, -7.24, 16.617], [-7.531, -4.852, 16.619], [-4.839, -0.001, 17.593], [-4.851, -9.603, 17.572], [-8.897, -7.223, 17.526], [-4.858, -4.846, 17.558], [-8.839, -2.436, 17.578], [-2.182, -4.87, 18.468], [-6.204, -2.444, 18.462], [-2.176, 0.015, 18.48], [-10.22, -9.59, 18.489], [-6.218, -7.222, 18.492], [-3.534, -2.435, 19.35], [-7.567, -0.002, 19.366], [-7.539, -9.602, 19.395], [-3.528, -7.229, 19.401], [-7.57, -4.854, 19.416], [-8.87, -7.225, 20.377], [-4.92, -4.836, 20.274], [-8.884, -2.453, 20.257], [-4.915, -0.002, 20.242], [-4.87, -9.604, 20.342], [-2.225, -4.849, 21.267], [-6.274, -2.425, 21.159], [-2.256, 0.011, 21.205], [-10.222, -9.684, 21.243], [-6.206, -7.183, 21.279]]}}], "notes_on_the_results": {"notes": ["in cells 1 and 2 the two interfaces together are rich in the semiconductor's anions, as the search could choose among a face's endings and add atoms; a real contact with fewer to draw on could have another barrier", "the search could add or remove atoms at the chemical potentials given, as if from a reservoir, and the interface energy includes what that gained; had the two crystals been their only source, with pure elements left over, the same cells would give 1.69 J/m², or less if those elements reacted in turn", "the calculated gap is 0.2 to 0.4 eV narrower than the measured one"]}, "run_times": ["structure search with the learned potential PET-MAD, 2 runs (158 to 172 atoms): 950 to 1,040 s each on 16 vCPUs (AMD EPYC).", "r²SCAN relaxation in our DFT code, 2 runs (158 to 172 atoms): 630 to 889 s each on 16 vCPUs (Intel Xeon).", "r²SCAN single point in our DFT code (158 atoms): 708 s on 60 vCPUs (AMD EPYC).", "r²SCAN single point in our DFT code (172 atoms): 145 s on 60 vCPUs (AMD EPYC)."]}